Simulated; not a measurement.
{"formula": "SrPd4F12", "space_group": "Im-3", "property": "magnetic ordering temperature, exchange couplings and magnons", "method": {"name": "r²SCAN linear response, with a classical Monte Carlo", "program": "The DFT code and UppASD 6.0.2", "known_error": "Our tests had too few crystals with such spins to give its error, but a weak ferromagnet's temperature can be over ten times too high."}, "notes": ["These values belong to the calculated collinear order, which may well not be the real one, and another order would have others.", "The spins are turned slightly, with all the electrons free to relax, and the energy is mapped on E = −Σ J e·e over pairs of unit vectors, so a positive J favours parallel spins.", "The response is on a k-mesh of 343 points, with 182 empty bands and a smearing of 0.1 eV.", "The model leaves out anisotropy, which can hold a collinear order against a small gain.", "The Curie–Weiss temperature is much rougher than an ordering temperature, and can have the wrong sign where couplings compete.", "A coupling's neighbours are the number of such pairs that an atom of its first site has, on average.", "The remaining notes are on the crystal's structure and ground state.", "Without a U, r²SCAN can turn an insulating oxide or halide with moments into a metal.", "r²SCAN can give a metal moments that are too large, or that the real one lacks, and can choose the wrong order."], "caution": "Some of these results are doubtful; see the notes after them.", "values": {"neel_temperature_K": null, "mean_field_temperature_K": null, "curie_weiss_temperature_K": -74, "model_keeps_the_order": false, "magnon_bandwidth_meV": null, "mean_spins_with_what_they_induce_μB": {"Pd": 1.15}, "chief_couplings": [{"pair": "Pd–Pd", "distance_Å": 4.04, "neighbours": 2, "spins": "parallel", "J_meV": 25.8}, {"pair": "Pd–Pd", "distance_Å": 4.04, "neighbours": 4, "spins": "opposed", "J_meV": -15.5}, {"pair": "Pd–Pd", "distance_Å": 5.71, "neighbours": 2, "spins": "parallel", "J_meV": 3.1}, {"pair": "Pd–Pd", "distance_Å": 5.71, "neighbours": 6, "spins": "opposed", "J_meV": -1.0}, {"pair": "Pd–Pd", "distance_Å": 5.71, "neighbours": 4, "spins": "half opposed", "J_meV": 0.8}, {"pair": "Pd–Pd", "distance_Å": 8.07, "neighbours": 4, "spins": "parallel", "J_meV": -2.6}, {"pair": "Pd–Pd", "distance_Å": 8.07, "neighbours": 2, "spins": "parallel", "J_meV": -0.8}, {"pair": "Pd–Pd", "distance_Å": 9.03, "neighbours": 24, "spins": "67% opposed", "J_meV": {"from": -0.9, "to": 0.7}}, {"pair": "Pd–Pd", "distance_Å": 12.11, "neighbours": 30, "spins": "67% opposed", "J_meV": {"from": -2.2, "to": 0.6}}]}, "structure": {"cell": {"a": 8.073}, "sites": [["Sr", "2a", 0, 0, 0], ["Pd", "8c", 0.25, 0.25, 0.25], ["F", "24g", 0, 0.1927, 0.2678]], "relaxed_in": "r²SCAN", "starting_structure": "a calculated one from the Alexandria database"}, "ground_state": {"method": "r²SCAN", "program": "dft", "energy_above_hull_meV_per_atom": 55, "magnetic_order": "antiferromagnetic"}, "notes_on_the_results": {"notes": ["With all its spins parallel, the crystal lies 60 meV per spin above this order in r²SCAN, which is far more than in the model. So its spins don't follow the model, and none of these values can be relied on.", "An oxide or a halide without a gap is often a false metal, whose couplings can be far from the real crystal's.", "In this calculation it is a metal.", "All of one atom's couplings add up to: Pd +120 meV. In such a sum each counts as positive where it favours this order. The model fades them out between 7 and 14 Å, and each sum is of the faded ones, though the chief couplings are given whole. Pairs that the crystal's symmetry relates have different couplings in this order, which no Heisenberg model on a rigid lattice would give. One cause may be that the order strains the cell, so that the pairs' lengths differ from those listed by up to 0.22 Å. The couplings are therefore averaged for all but the magnons, and then add up to: Pd −10.3 meV. In the model, parallel spins lie 4.4 meV per spin above this order, with the structure held.", "Cooled in UppASD, the model ends in a spiral or canted state, 12 meV per spin below this order. In that state the Pd–Pd pairs at 4.04 Å that are opposed in this order have a mean cosine of −0.22, and the Pd–Pd pairs at 8.07 Å that are parallel in this order have a mean cosine of −0.90.", "In a classical Monte Carlo (UppASD) the cooled state orders at 32 K, against 51 K in mean field. Since that state isn't the collinear order that was calculated, neither of its temperatures is given as a value. Couplings from small turns may not hold so far from the calculated order, so they suggest only that turning some spins would lower it. Moments this small change their size as they turn, which the model leaves out, so the temperatures may be wrong by a factor of two or more.", "The remaining notes are on the crystal's structure and ground state.", "In its magnetic order, a distortion strains the crystal by up to 2.8% and shifts atoms by up to 0.08 Å, which is averaged out in the structure that is given."]}, "run_times": {"this_property": ["r²SCAN single point (17 atoms, 4×4×4 k-mesh, spin-polarised, light settings): 7 s on 16 vCPUs (AMD EPYC).", "r²SCAN single point with exchange couplings (17 atoms, 7×7×7 k-mesh, spin-polarised): 57 min on 16 vCPUs (AMD EPYC).", "UppASD, classical Heisenberg Monte Carlo temperature scan with the model's ground state and spin waves (4 spins and 356 couplings per cell, supercells of some thousands of spins): 3.1 min on 16 vCPUs (Intel Xeon).", "Together these used 16 vCPU-hours."]}}